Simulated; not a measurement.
{"formula": "PbTe", "space_group": "Pm-3m", "property": "electron–phonon coupling and superconductivity", "method": {"name": "An attempt at harmonic phonons and their coupling to the electrons by linear response in r²SCAN, without spin–orbit coupling", "program": "dft", "known_error": "In our tests, several metals that have been made had an imaginary phonon in PBEsol, and of the 48 that didn't, three had one in r²SCAN."}, "notes": ["The second relaxation and the linear response have no dispersion forces."], "caution": "The crystal's structure or ground state is in some doubt; see the notes after the results.", "values": {"electron_phonon_coupling_lambda": null, "superconducting_temperature_K": null}, "structure": {"cell": {"a": 3.96}, "sites": [["Pb", "1a", 0, 0, 0], ["Te", "1b", 0.5, 0.5, 0.5]], "relaxed_in": "r²SCAN+rVV10", "starting_structure": "a calculated one from the Materials Project"}, "ground_state": {"method": "r²SCAN+rVV10", "program": "dft", "energy_above_hull_meV_per_atom": 253, "magnetic_order": "none"}, "notes_on_the_results": {"notes": ["No value is given. In r²SCAN it has an imaginary harmonic phonon, of 7.5i meV at Γ. The crystal may distort, or be held by its atoms' own motion, or the functional may be wrong. Over the three modes of that frequency, Te has 73% of the atoms' mean square displacement and Pb 27%. Of the mean square motion between Te and its nearest neighbours (Pb), 33% is along the bonds and the rest across them. The run stops at the first phonon past about 2.5i meV, so any that it hadn't reached may be more strongly imaginary. For the linear response, the crystal was first relaxed again in r²SCAN, where its volume is 2.4% larger. Spin–orbit coupling is left out, which may matter with Pb.", "The remaining notes are on the crystal's structure and ground state.", "The crystal lies 253 meV per atom above another structure of this formula, a measured one (COD 9011358) in space group Fm-3m.", "Spin–orbit coupling takes the ground state's density of states at the Fermi level from 0.58 to 0.78 per eV per atom. So large a change may come from a sharp peak, and is then unreliable."]}, "run_times": {"this_property": ["r²SCAN single point (2 atoms, 128 k-points): 7 s on 4 vCPUs (Intel Xeon Platinum 8259CL).", "r²SCAN relaxation, 2 runs (2 atoms): 8 s (3,456 k-points, 3 steps) and 10 s (1,458 k-points, 4 steps) on 4 vCPUs (Intel Xeon).", "r²SCAN DFPT electron–phonon coupling with its ground state, Boltzmann resistivity and Eliashberg equations, stopped early after an imaginary phonon (2 atoms, 864 k-points, 32-point q-mesh): 36 s on 16 vCPUs (AMD EPYC).", "Together these used 11 vCPU-minutes."]}}